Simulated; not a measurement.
{"formula": "Fe4Rh2Pd3", "space_group": "P-3m1", "property": "orbital make-up of the electronic states", "method": {"name": "r²SCAN, with Löwdin's projections of the states", "program": "our DFT code", "known_error": "In our tests on 61 crystals, our DFT code and VASP agreed within 0.05 eV on a centre and 1 point on a share nine times in ten, but another choice of orbitals often changes a share by 10 to 60% of itself, and typically moves a centre by 0.1 eV, or by 0.3 for an early metal's d and 0.7 for a metal's p."}, "notes": ["Our DFT code projects the states on free atoms' orbitals, made orthogonal by Löwdin's method, and our own script averages over energy, so counts and shares are approximate.", "A shell's centre is the mean energy of the middle 80% of its filled states, over all its element's atoms, and its marks are the means around their 10% and 90% points. Its count includes its share of the bonds, so a formally empty shell has one too.", "Energies are from the Fermi level, and states are counted down to −12 eV. A shell may have gaps between its marks, so its centre is a mean and needn't be a level. Weight in a distant band can pull a mark far out, and the centre too.", "Densities of states are of both spins, and are converged to about 5%, except beside narrow peaks and in dips. Those at the Fermi level are averaged over about 0.1 eV, so beside a steep edge they take in its tail.", "The rest of the states lies in shells that aren't named, such as most elements' outer s, or in no orbital, as between the atoms. Most metals' empty p shells aren't projected on, so their neighbours' counts and shares take in part of that weight.", "The remaining notes are on the crystal's structure and ground state.", "r²SCAN puts the magnetic metals Cr, Fe and Co too low in energy beside many of their compounds, so one that has been made can seem unstable, most of all where that element is among its competing phases.", "r²SCAN can give a metal moments that are too large, or that the real one lacks, and can choose the wrong order."], "caution": "The crystal's structure or ground state is in some doubt; see the notes after the results.", "structure": {"cell": {"a": 4.276, "c": 7.871}, "sites": [["Fe", "2c", 0, 0, 0.3439], ["Fe", "2d", "1/3", "2/3", 0.1068], ["Rh", "2d", "1/3", "2/3", 0.7868], ["Pd", "1a", 0, 0, 0], ["Pd", "2d", "1/3", "2/3", 0.4232]], "relaxed_in": "r²SCAN", "starting_structure": "a calculated one from the Alexandria database"}, "values": {"filled_shells": {"Fe 3d": {"electrons_per_atom": 6.4, "centre_eV": -3.75, "lower_mark_eV": -5.6, "upper_mark_eV": -1.3}, "Rh 4d": {"electrons_per_atom": 8.4, "centre_eV": -2.8, "lower_mark_eV": -5.2, "upper_mark_eV": -1.2}, "Pd 4d": {"electrons_per_atom": 9.3, "centre_eV": -3.51, "lower_mark_eV": -5.4, "upper_mark_eV": -1.5}}, "states_at_the_fermi_level_per_eV_per_atom": 0.73, "mean_states_per_eV_per_atom_in_ranges_from_the_fermi_level": {"−1.5 to 0 eV": 0.79, "−0.3 to 0 eV": 0.7, "0 to 0.3 eV": 0.76, "0 to 1.5 eV": 1.04}, "shares_at_the_fermi_level_percent": {"Fe 3d": 48, "Pd 4d": 20, "Rh 4d": 15, "the rest": 17}, "states_at_the_fermi_level_per_eV_per_atom_of_its_element": {"Fe 3d": 0.8, "Rh 4d": 0.48, "Pd 4d": 0.43}}, "ground_state": {"method": "r²SCAN", "program": "our DFT code", "energy_above_hull_meV_per_atom": 77, "magnetic_order": "ferromagnetic"}, "notes_on_the_results": {"notes": ["Within 1.5 eV of the Fermi level the density of states, per eV and atom and averaged over about 0.1 eV, is highest (1.49) at −1.30 eV. Within 1.5 eV of the Fermi level it is lowest (0.36) at −0.50 eV.", "The remaining notes are on the crystal's structure and ground state.", "The crystal's relaxation began in space group C2/m with 9 atoms in the primitive cell, and ended within 0.03 Å of the higher symmetry of space group P-3m1.", "The ground state leaves out spin–orbit coupling, which is strong on Rh, and can change or remove the moments, and with them the order and any gap."]}, "run_times": {"this_property": ["Our DFT code, r²SCAN single point with density of states (9 atoms, 500 k-points, 2,916-point k-mesh for the density of states, spin-polarised): 1.8 min on 16 vCPUs (AMD EPYC)."]}}